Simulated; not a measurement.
{"formula": "Nd2MoO6", "space_group": "I4_1/acd", "property": "effective masses", "method": {"name": "r²SCAN without spin–orbit coupling or phonons, as the bare bands' conductivity masses, averaged over each edge's carriers at 300 K", "program": "Our DFT code and BoltzTraP2 26.3.1"}, "notes": ["A carrier's mass is the harmonic mean over directions.", "The distance to the next band is the least at one k-point, among the states within 0.1 eV of the edge.", "Real 4f levels, which are left out, can lie within the gap, and then take the place of a band edge.", "Values are capped at 50 mₑ. A heavier mass is only rough, and the interpolation's noise can make it far too light.", "Coordinates of k are in the reciprocal axes of the conventional cell.", "The remaining notes are on the crystal's structure and ground state.", "Nd is calculated as trivalent, with its 4f electrons held in the core, so their moment and levels are left out. Its PAW file is pslibrary's, regenerated with an added f projector that was set by agreement with VASP.", "The gap in r²SCAN is usually too narrow, but the 4f levels that are left out, above all Pr's and Tb's, can really lie inside a wide gap, and make the real one narrower still."], "caution": "Some of these results are doubtful; see the notes after them.", "values": {"electron_mass_mₑ": 4.0, "electron_masses_by_direction_mₑ": {"in the ab plane": 2.8, "along c": "over 50"}, "electron_density_of_states_mass_mₑ": 5.2, "effective_density_of_conduction_states_at_300_K_per_cm3": 3e+20, "conduction_bottom_at": "Γ", "distance_to_the_next_conduction_band_eV": 0.0, "hole_mass_mₑ": 2.4, "hole_masses_by_direction_mₑ": {"in the ab plane": 1.6, "along c": "over 50"}, "hole_density_of_states_mass_mₑ": 9.6, "effective_density_of_valence_states_at_300_K_per_cm3": 7.5e+20, "valence_top_at": "near k = (0.47, 0, 1)", "distance_to_the_next_valence_band_eV": 0.0}, "structure": {"origin_choice": 2, "cell": {"a": 5.693, "c": 31.704}, "sites": [["Nd", "16d", 0, 0.25, 0.0381], ["Mo", "8a", 0, 0.25, 0.375], ["O", "16e", 0.2439, 0, 0.25], ["O", "32g", 0.1688, 0.0783, 0.8391]], "relaxed_in": "r²SCAN", "starting_structure": "a calculated one from the Materials Project"}, "ground_state": {"method": "r²SCAN", "program": "our DFT code", "energy_above_hull_meV_per_atom": 0, "magnetic_order_without_4f_moments": "none"}, "notes_on_the_results": {"notes": ["Electrons, whose edge lies at Γ: 2.75 mₑ in the ab plane and 57 along c, with a harmonic mean of 4.03. Their density-of-states mass, with all bands and valleys, is 5.18 mₑ. At the edge's own wavevector, the next band lies 0.02 eV higher. Among the states within 0.1 eV of the edge, that vertical distance falls to zero.", "Holes, whose edge lies at a point near k = (0.47, 0, 1): 1.61 mₑ in the ab plane and 250 along c, with a harmonic mean of 2.41. Their density-of-states mass, with all bands and valleys, is 9.62 mₑ. At the edge's own wavevector, the next band lies 0.01 eV lower. Among the states within 0.1 eV of the edge, that vertical distance falls to zero."], "on_the_method": {"known_error": "We have no test on bands as narrow as its electrons', whose masses depend strongly on the functional, and whose real carriers often hop as small polarons."}}, "run_times": {"this_property": ["Our DFT code, r²SCAN single point with band energies, 5 runs (36 atoms, 25 k-points): from 12 s (bands at 18 k-points) to 66 s (bands at 320 k-points) on 16 vCPUs (AMD EPYC), summing to 3.7 min.", "Our DFT code, r²SCAN single point with band energies (36 atoms, 25 k-points, bands at 2 k-points): 15 s on 4 vCPUs (AMD EPYC).", "BoltzTraP2, band interpolation and Boltzmann transport (36 atoms, 18 bands, 333 irreducible k-points): 6 s on 4 vCPUs (Intel Xeon).", "Together these used 61 vCPU-minutes."]}}